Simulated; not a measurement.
{"material": "La on O-terminated diamond(001)", "family": "contacts to diamond", "design": {"semiconductor": "diamond", "face": "(001)", "contact": "La", "termination": "O"}, "name": "La on O-terminated diamond(001)", "semiconductor": "diamond", "semiconductor_face": "(001)", "contact": "La", "contact_structure": "fcc", "contact_space_group": "Fm-3m", "spin": "none, so any magnetic order is left out", "terminating_element": "O", "segregated_element": null, "method": "Periodic cells of alternating semiconductor and contact, each with two interfaces and its own orientation of the contact, which takes the strain. The learned potential PET-MAD chose each cell's endings and arrangement. Our DFT code then relaxed all but the semiconductor's middle in r²SCAN (PAW, 480 eV). A barrier joins r²SCAN's Fermi level to the bulk's HSE06 band edges through the electrostatic potential in that middle, with spin–orbit coupling in the valence edge. It and the interface energy are means of the cell's two interfaces. The interface energy is against the bulk semiconductor and the strained contact, whose strain energy is the learned potential's, at the chemical potentials given, which are in the middle of any range that is left free, and against the pure element for any added atoms. That with no reservoir has each cell at the potentials that favour it least, of those that the two crystals allow. A relaxation has settled once its forces are under 0.12 eV/Å and the next step promises under 0.03 eV, or once they are under 0.35 eV/Å and two steps have gained under 0.03 eV.", "check_against_measurements": {"summary": "This method failed its comparison with measurements on such contacts. Against published hole barriers of 38 contacts on bare or terminated diamond, it was 0.62 eV off (root mean square), and 0.31 eV too high on average. The difference between two contacts or terminations was 0.66 eV off, which ties with the 0.67 eV of predicting none. Compounds and interface energies are unchecked. That comparison came before terminated faces were made to keep their order, and a rerun of most of those cases was no better. The calculated gap is 5.30 eV, against a measured 5.47 (as quoted by Baumann and Nemanich, Journal of Applied Physics 83, 2072, 1998). So these values are this method's, and aren't known to be a real contact's.", "properties": {}}, "notes": ["with one cell, the barrier is that of the arrangement found, and another search could give a different one", "the interface energy includes the added atoms' binding, against their own gas or crystal, so it can be negative", "every interface is clean and at 0 K; the search lets the outer 3 to 4 Å of each crystal mix, which for a reactive metal can take up most or all of the contact, as that may be only 11 Å thick", "the search is short and can miss the lowest arrangement, and the barriers have no image lowering or band bending", "the k-mesh is shifted to leave out the zone's centre, so states at a band's very edge aren't sampled; a negative barrier means that the Fermi level lies in the band, and its size is rough", "VASP supplied the band edges' small steps from the k-mesh to the true extrema, and the spin–orbit shift", "each face has one terminating atom for each of its outer atoms, and the search favoured arrangements that keep that layer on it under the contact"], "electron_barrier_eV": 4.11, "hole_barrier_eV": 1.19, "hse06_band_gap_eV": 5.3, "interface_energy_J_per_m2": -6.48, "interface_energy_with_no_reservoir_J_per_m2": -6.48, "values_are": "means over the cells", "cells_without_a_result": 0, "barrier_standard_error_eV": 0.52, "barrier_standard_error_is": "from the 0.52 eV by which such a contact's cells usually scatter", "chemical_potentials_against_the_elements_eV": {"C": 0.0, "La": 0.0}, "cells": [{"contact_face": "(100)", "contact_strains_percent": [-4.7, -4.7], "area_angstrom2": 25.4, "formula": "C92La10O8", "electron_barrier_eV": 4.11, "hole_barrier_eV": 1.19, "interface_energy_J_per_m2": -6.48, "k_mesh": [6, 6, 1], "largest_force_eV_per_angstrom": 0.158, "relaxation_settled": true, "thickest_mixed_layer_angstrom": 0.0, "contact_atoms": 10, "contact_atoms_over_3.6_angstrom_from_the_semiconductors": 6, "structure_from_the_learned_potential": {"lattice_angstrom": [[5.035, 0.0, 0.0], [0.0, 5.035, 0.0], [1.314, -1.28, 37.239]], "species": ["La", "La", "La", "La", "O", "O", "O", "O", "C", "C", "C", "C", "C", "C", "C", "C", "C", "C", "C", "C", "C", "C", "C", "C", "C", "C", "C", "C", "C", "C", "C", "C", "C", "C", "C", "C", "C", "C", "C", "C", "C", "C", "C", "C", "C", "C", "C", "C", "C", "C", "C", "C", "C", "C", "C", "C", "C", "C", "C", "C", "C", "C", "C", "C", "C", "C", "C", "C", "C", "C", "C", "C", "C", "C", "C", "C", "C", "C", "C", "C", "C", "C", "C", "C", "C", "C", "C", "C", "C", "C", "C", "C", "C", "C", "C", "C", "C", "C", "C", "C", "O", "O", "O", "O", "La", "La", "La", "La", "La", "La"], "cartesian_positions_angstrom": [[3.758, 2.52, -15.852], [1.242, 5.036, -15.847], [1.26, 2.519, -12.5], [3.779, -0.001, -12.366], [0.005, 3.748, -11.031], [2.512, 3.754, -11.03], [0.007, 1.282, -11.03], [2.515, 1.283, -11.031], [5.034, 3.343, -9.716], [-0.002, 1.694, -9.718], [2.518, 1.693, -9.718], [2.518, 3.342, -9.717], [3.775, 3.696, -8.905], [3.776, 1.342, -8.906], [1.258, 3.696, -8.902], [1.257, 1.343, -8.902], [1.259, 0.001, -8.086], [3.776, 0.002, -8.084], [3.776, 2.519, -7.926], [1.259, 2.52, -7.924], [2.518, 5.039, -7.162], [5.035, 0.003, -7.163], [-0.0, 2.519, -7.068], [2.517, 2.52, -7.066], [2.517, 3.793, -6.226], [2.519, 1.248, -6.225], [0.0, 3.793, -6.226], [5.036, 1.247, -6.225], [3.776, 3.788, -5.337], [1.26, 1.246, -5.338], [1.259, 3.789, -5.336], [3.777, 1.246, -5.337], [1.259, 2.517, -4.453], [3.777, 2.517, -4.453], [3.777, 5.035, -4.444], [1.259, 5.036, -4.444], [2.518, 2.518, -3.561], [2.518, 0.0, -3.561], [0.0, 2.518, -3.561], [0.0, 0.0, -3.561], [2.518, 3.777, -2.67], [2.518, 1.259, -2.67], [0.0, 3.777, -2.67], [0.0, 1.259, -2.67], [3.777, 1.259, -1.78], [3.777, 3.777, -1.78], [1.259, 1.259, -1.78], [1.259, 3.777, -1.78], [3.777, 2.518, -0.89], [3.777, 5.036, -0.89], [1.259, 2.518, -0.89], [1.259, 5.036, -0.89], [0.0, 0.0, 0.0], [0.0, 2.518, 0.0], [2.518, 0.0, 0.0], [2.518, 2.518, 0.0], [0.0, 1.259, 0.89], [0.0, 3.777, 0.89], [2.518, 1.259, 0.89], [2.518, 3.777, 0.89], [1.259, 3.777, 1.78], [1.259, 1.259, 1.78], [3.777, 3.777, 1.78], [3.777, 1.259, 1.78], [1.259, 0.0, 2.67], [1.259, 2.518, 2.67], [3.777, 0.0, 2.67], [3.777, 2.518, 2.67], [2.518, 2.518, 3.561], [2.518, 0.0, 3.561], [5.036, 2.518, 3.561], [5.036, 0.0, 3.561], [0.001, 3.776, 4.443], [0.001, 1.26, 4.445], [2.519, 1.258, 4.454], [2.519, 3.777, 4.455], [3.79, 1.258, 5.338], [1.247, 1.257, 5.339], [3.792, 3.776, 5.338], [1.246, 3.776, 5.336], [1.245, 2.518, 6.227], [3.792, 2.517, 6.226], [1.247, -0.002, 6.227], [3.794, 5.035, 6.225], [2.521, -0.002, 7.065], [2.519, 2.517, 7.066], [0.0, 2.516, 7.164], [0.001, -0.001, 7.162], [2.521, 1.259, 7.924], [2.519, 3.774, 7.926], [0.001, 3.775, 8.084], [5.035, 1.257, 8.085], [1.341, 1.258, 8.9], [1.341, 3.776, 8.905], [3.696, 3.775, 8.905], [3.696, 1.257, 8.902], [3.344, 5.032, 9.717], [3.343, 2.516, 9.715], [1.692, 5.034, 9.716], [1.692, 2.518, 9.716], [3.753, 0.003, 11.03], [3.753, 2.51, 11.029], [1.28, 0.006, 11.03], [1.283, 2.51, 11.03], [5.039, 3.775, 12.362], [2.521, 1.258, 12.499], [0.026, 1.242, 15.855], [2.542, 3.762, 15.863], [0.042, 3.764, 18.618], [2.559, 1.246, 18.615]]}, "structure_relaxed_in_r2scan": {"lattice_angstrom": [[5.035, 0.0, 0.0], [0.0, 5.035, 0.0], [1.319, -1.295, 37.429]], "species": ["La", "La", "La", "La", "O", "O", "O", "O", "C", "C", "C", "C", "C", "C", "C", "C", "C", "C", "C", "C", "C", "C", "C", "C", "C", "C", "C", "C", "C", "C", "C", "C", "C", "C", "C", "C", "C", "C", "C", "C", "C", "C", "C", "C", "C", "C", "C", "C", "C", "C", "C", "C", "C", "C", "C", "C", "C", "C", "C", "C", "C", "C", "C", "C", "C", "C", "C", "C", "C", "C", "C", "C", "C", "C", "C", "C", "C", "C", "C", "C", "C", "C", "C", "C", "C", "C", "C", "C", "C", "C", "C", "C", "C", "C", "C", "C", "C", "C", "C", "C", "O", "O", "O", "O", "La", "La", "La", "La", "La", "La"], "cartesian_positions_angstrom": [[3.8, 2.499, -16.059], [1.273, 5.019, -15.966], [1.254, 2.521, -12.571], [3.772, 0.004, -12.357], [0.004, 3.74, -11.043], [2.506, 3.742, -11.043], [0.005, 1.298, -11.043], [2.506, 1.3, -11.043], [5.033, 3.342, -9.728], [-0.004, 1.699, -9.729], [2.515, 1.698, -9.728], [2.516, 3.339, -9.73], [3.774, 3.696, -8.914], [3.774, 1.337, -8.915], [1.258, 3.697, -8.91], [1.255, 1.339, -8.911], [1.259, 0.001, -8.101], [3.778, -0.001, -8.1], [3.776, 2.516, -7.928], [1.258, 2.518, -7.926], [2.518, 5.034, -7.176], [5.036, -0.002, -7.174], [-0.002, 2.515, -7.071], [2.518, 2.517, -7.072], [2.517, 3.79, -6.232], [2.519, 1.244, -6.232], [0.0, 3.788, -6.231], [5.036, 1.243, -6.231], [3.776, 3.789, -5.342], [1.26, 1.245, -5.342], [1.259, 3.789, -5.34], [3.777, 1.245, -5.341], [1.259, 2.517, -4.456], [3.776, 2.517, -4.456], [3.776, 5.034, -4.446], [1.259, 5.035, -4.446], [2.518, 2.518, -3.561], [2.518, 0.0, -3.561], [0.0, 2.518, -3.561], [0.0, 0.0, -3.561], [2.518, 3.777, -2.67], [2.518, 1.259, -2.67], [0.0, 3.777, -2.67], [0.0, 1.259, -2.67], [3.777, 1.259, -1.78], [3.777, 3.777, -1.78], [1.259, 1.259, -1.78], [1.259, 3.777, -1.78], [3.777, 2.518, -0.89], [3.777, 5.036, -0.89], [1.259, 2.518, -0.89], [1.259, 5.036, -0.89], [0.0, 0.0, 0.0], [0.0, 2.518, 0.0], [2.518, 0.0, 0.0], [2.518, 2.518, 0.0], [0.0, 1.259, 0.89], [0.0, 3.777, 0.89], [2.518, 1.259, 0.89], [2.518, 3.777, 0.89], [1.259, 3.777, 1.78], [1.259, 1.259, 1.78], [3.777, 3.777, 1.78], [3.777, 1.259, 1.78], [1.259, 0.0, 2.67], [1.259, 2.518, 2.67], [3.777, 0.0, 2.67], [3.777, 2.518, 2.67], [2.518, 2.518, 3.561], [2.518, 0.0, 3.561], [5.036, 2.518, 3.561], [5.036, 0.0, 3.561], [0.0, 3.777, 4.445], [-0.001, 1.258, 4.445], [2.518, 1.259, 4.455], [2.517, 3.776, 4.455], [3.789, 1.259, 5.34], [1.245, 1.258, 5.34], [3.789, 3.776, 5.34], [1.245, 3.776, 5.341], [1.243, 2.517, 6.23], [3.79, 2.518, 6.23], [1.245, -0.001, 6.231], [3.791, 5.035, 6.23], [2.518, 0.0, 7.07], [2.517, 2.518, 7.069], [-0.001, 2.517, 7.174], [-0.0, 0.001, 7.174], [2.518, 1.259, 7.925], [2.517, 3.776, 7.924], [-0.001, 3.777, 8.098], [5.037, 1.259, 8.1], [1.34, 1.26, 8.91], [1.338, 3.777, 8.91], [3.696, 3.778, 8.911], [3.698, 1.26, 8.908], [3.339, 5.036, 9.726], [3.339, 2.519, 9.726], [1.697, 5.034, 9.726], [1.697, 2.521, 9.726], [3.739, 0.01, 11.04], [3.738, 2.51, 11.04], [1.298, 0.009, 11.04], [1.296, 2.51, 11.04], [5.038, 3.777, 12.355], [2.52, 1.259, 12.567], [0.075, 1.199, 16.036], [2.595, 3.728, 16.13], [0.078, 3.732, 18.745], [2.596, 1.216, 18.746]]}}], "run_times": ["structure search with the learned potential PET-MAD, 4 runs (110 to 222 atoms): 600 to 1,764 s each on 16 vCPUs (AMD EPYC, Intel Xeon).", "r²SCAN relaxation in our DFT code (110 atoms): 157 s on 16 vCPUs (AMD EPYC).", "r²SCAN single point in our DFT code (110 atoms): 109 s on 16 vCPUs (AMD EPYC)."]}